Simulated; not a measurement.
{"formula": "Y8Ge5Se", "space_group": "I-4", "property": "orbital make-up of the electronic states", "method": {"name": "r²SCAN, with Löwdin's projections of the states", "program": "our DFT code", "known_error": "In our tests on 61 crystals, our DFT code and VASP agreed within 0.05 eV on a centre and 1 point on a share nine times in ten, but another choice of orbitals often changes a share by 10 to 60% of itself, and typically moves a centre by 0.1 eV, or by 0.3 for an early metal's d and 0.7 for a metal's p."}, "notes": ["Our DFT code projects the states on free atoms' orbitals, made orthogonal by Löwdin's method, and our own script averages over energy, so counts and shares are approximate.", "A shell's centre is the mean energy of the middle 80% of its filled states, over all its element's atoms, and its marks are the means around their 10% and 90% points. Its count includes its share of the bonds, so a formally empty shell has one too.", "Energies are from the Fermi level, and states are counted down to −17 eV. A shell may have gaps between its marks, so its centre is a mean and needn't be a level. Weight in a distant band can pull a mark far out, and the centre too.", "Densities of states are of both spins, and are converged to about 5%, except beside narrow peaks and in dips. Those at the Fermi level are averaged over about 0.1 eV, so beside a steep edge they take in its tail.", "The rest of the states lies in shells that aren't named, such as most elements' outer s, or in no orbital, as between the atoms. Most metals' empty p shells aren't projected on, so their neighbours' counts and shares take in part of that weight.", "The d shell of Y is wide enough to take in part of the neighbours' states, so its weight in the filled states and at the Fermi level can be too high.", "These states are calculated without spin–orbit coupling, which would split Se 4p."], "caution": "The crystal's structure or ground state is in some doubt; see the notes after the results.", "values": {"filled_shells": {"Y 4d": {"electrons_per_atom": 2.0, "centre_eV": -2.47, "lower_mark_eV": null, "upper_mark_eV": -0.5}, "Ge 4s": {"electrons_per_atom": 1.4, "centre_eV": -8.46, "lower_mark_eV": -9.0, "upper_mark_eV": -7.3}, "Ge 4p": {"electrons_per_atom": 3.2, "centre_eV": -2.19, "lower_mark_eV": -3.5, "upper_mark_eV": -1.2}, "Se 4p": {"electrons_per_atom": 4.6, "centre_eV": -4.96, "lower_mark_eV": -5.3, "upper_mark_eV": -3.3}}, "states_at_the_fermi_level_per_eV_per_atom": 0.58, "mean_states_per_eV_per_atom_in_ranges_from_the_fermi_level": {"−1.5 to 0 eV": 0.41, "−0.3 to 0 eV": 0.45, "0 to 0.3 eV": 0.82, "0 to 1.5 eV": 0.66}, "shares_at_the_fermi_level_percent": {"Y 4d": 87, "Ge 4p": 6, "Se 4p": 1, "the rest": 6}, "states_at_the_fermi_level_per_eV_per_atom_of_its_element": {"Y 4d": 0.88, "Ge 4s": 0.006, "Ge 4p": 0.09, "Se 4p": 0.049}}, "structure": {"cell": {"a": 8.809, "c": 8.838}, "sites": [["Y", "8g", 0.0665, 0.1811, 0.3084], ["Y", "8g", 0.0689, 0.3129, 0.9356], ["Ge", "2a", 0, 0, 0], ["Ge", "8g", 0.1274, 0.2501, 0.6223], ["Se", "2c", 0, 0.5, 0.25]], "relaxed_in": "r²SCAN", "starting_structure": "a calculated one from the Alexandria database"}, "ground_state": {"method": "r²SCAN", "program": "our DFT code", "energy_above_hull_meV_per_atom": 57, "magnetic_order": "ferromagnetic"}, "notes_on_the_results": {"notes": ["Part of Y 4d lies far down, among the s bands, which pull its lower mark down to −7.2 eV, so that isn't given as a value.", "Within 1.5 eV of the Fermi level the density of states, per eV and atom and averaged over about 0.1 eV, is highest (0.96) at +0.25 eV. It stays above half of that from −0.13 to +0.83 eV. Within 1.5 eV of the Fermi level it is lowest (0.033) at −0.50 eV.", "The remaining notes are on the crystal's structure and ground state.", "DFT often gives a metal weak moments that the real one lacks, so this one's may not be real."]}, "run_times": {"this_property": ["Our DFT code, r²SCAN single point with density of states (14 atoms, 6×6×6 k-mesh, 11×11×11 k-mesh for the density of states, spin-polarised): 2.4 min on 16 vCPUs (AMD EPYC)."]}}